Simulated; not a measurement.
{"formula": "HgS", "space_group": "P6_3/m", "property": "band gap under pressure", "method": {"name": "r²SCAN+rVV10, from cells of slightly less and more volume with the shape and atoms relaxed, at 0 K", "program": "dft", "known_error": "In our tests of r²SCAN on nine mostly stiff crystals without moments, the gap's dE/d ln V was on average 1.0 eV from the measured one and its dE/dP 7 meV per GPa, though a soft crystal's error per GPa can be many times that."}, "notes": ["Its molecules, chains or layers are only weakly bound to one another, so the modulus, and any slope per GPa, is rough."], "caution": "Some of these results are doubtful; see the notes after them.", "values": {"gap_slope_with_pressure_meV_per_GPa": null, "gap_slope_with_log_volume_eV": null, "least_direct_gap_slope_with_log_volume_eV": null, "hydrostatic_bulk_modulus_GPa": 39.9}, "measured": ["Measured on HgS (cinnabar, P3121): bulk modulus 19.4 GPa (powder, compressibility data).", "Measured on HgS (phase not stated): bulk modulus 68.6 GPa.", "Measured on HgS (α (cinnabar), P3121): bulk modulus 19.4 GPa (298 K)."], "structure": {"cell": {"a": 10.221, "c": 4.07}, "sites": [["Hg", "6h", 0.0651, 0.3706, 0.25], ["S", "6h", 0.0975, 0.6749, 0.25]], "relaxed_in": "r²SCAN+rVV10", "starting_structure": "a calculated one from the Alexandria database"}, "ground_state": {"method": "r²SCAN+rVV10", "program": "dft", "energy_above_hull_meV_per_atom": 139, "band_gap_eV": 0.05, "band_gap_with_spin_orbit_eV": 0.0, "magnetic_order": "none"}, "notes_on_the_results": {"notes": ["With 1% less and more volume (steps of 0.01 in ln V), and the shape and atoms relaxed, the pressure changes by +0.41 and −0.39 GPa, which is a bulk modulus of 39.9 GPa. Each 1% of volume changes a by 0.32% and c by 0.36%.", "The r²SCAN+rVV10 gap falls under 0.05 eV, which counts as none, when stretched, so no slope is given. From the squeezed cell to the stretched one, the conduction bands begin 0.068, 0.051 and 0.036 eV above the top of the valence bands.", "Its elastic constants didn't settle whether the structure is mechanically stable, and these results are for it with its symmetry kept.", "Spin–orbit coupling closes the gap in r²SCAN+rVV10, so these values, which leave it out, may be far off.", "The remaining notes are on the crystal's structure and ground state.", "The crystal lies 139 meV per atom above another structure of this formula, a measured one (COD 9012082) in space group P3_221.", "In r²SCAN+rVV10, a gap as narrow as this crystal's is often half the real one, or less."]}, "run_times": {"this_property": ["r²SCAN+rVV10 relaxation in a fixed cell, 5 runs (12 atoms, 300 k-points): from 9 s (1 step) to 19 s (5 steps) on 16 vCPUs (AMD EPYC), summing to 70 s.", "r²SCAN+rVV10 single point with band energies, 2 runs (12 atoms, 160 k-points, bands at 109 k-points): 12 to 13 s each on 16 vCPUs (AMD EPYC).", "Together these used 25 vCPU-minutes."]}}